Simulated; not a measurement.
{"formula": "BiIn2GaS6", "space_group": "P2_1/m", "property": "point defect", "of": {"defect": "S vacancy", "site": ["S", "2e", 0.0109, 0.25, 0.7803]}, "method": {"name": "DD-RSH-CAM supercell at one k-point, with the atoms held where r²SCAN+rVV10 left them after a search in PBEsol, and corrected for its size", "program": "VASP 6.6.1, with our DFT code for the band gap and the permittivities, and pydefect 0.10.1 for the correction", "known_error": "Seven anion vacancies' levels were 0.2 eV from measured ones on average."}, "notes": ["VASP then ran DD-RSH-CAM on seven of the defect's structures and on the perfect cell, with the atoms held. Those are the states that were stable in r²SCAN or might become so, and the hybrid hasn't tested any other charge. The valence-band top is the perfect cell's highest level, moved by r²SCAN's step from its k-point to the true top, and the gap of 3.0 eV is DD-RSH-CAM's by our DFT code. These values leave out spin–orbit coupling, which narrows the ground state's gap by 0.31 eV. DD-RSH-CAM's share of exact exchange falls from 100% at short range to 14% at long range, which is the inverse of the crystal's electronic permittivity, and is half way between at 0.4 Å.", "The remaining notes are on the crystal's structure and ground state.", "Without spin–orbit coupling, the gap in r²SCAN+rVV10 of a compound of Pb, Bi or Po can be far wider than the real one, as it is in PbTe and Bi₂Te₃.", "With spin–orbit coupling a gap in r²SCAN+rVV10 is usually too narrow, so it needn't be nearer the real one than the gap without."], "caution": "Some of these results are doubtful; see the notes after them.", "values": {"host_band_gap_eV": 3.0, "stable_charges": [2, 0, -2], "further_charges_may_be_stable": true, "transition_levels": [{"charges": "+2/0", "above_valence_band_eV": 1.67, "below_conduction_band_eV": 1.33}, {"charges": "0/-2", "above_valence_band_eV": 2.22, "below_conduction_band_eV": 0.78}]}, "structure": {"cell": {"a": 11.186, "b": 3.8, "c": 12.283, "beta": 116.81}, "sites": [["Bi", "2e", 0.0936, 0.25, 0.388], ["In", "2e", 0.2401, 0.25, 0.7764], ["In", "2e", 0.4498, 0.25, 0.3563], ["Ga", "2e", 0.6666, 0.25, 0.9058], ["S", "2e", 0.0109, 0.25, 0.7803], ["S", "2e", 0.2381, 0.25, 0.1309], ["S", "2e", 0.4584, 0.25, 0.7336], ["S", "2e", 0.6418, 0.25, 0.0769], ["S", "2e", 0.656, 0.25, 0.5688], ["S", "2e", 0.8593, 0.25, 0.396]], "relaxed_in": "r²SCAN+rVV10", "starting_structure": "a calculated one from the Materials Project"}, "ground_state": {"method": "r²SCAN+rVV10", "program": "our DFT code", "energy_above_hull_meV_per_atom": 0, "magnetic_order": "none"}, "notes_on_the_results": {"notes": ["Charges from +2 to −4 were calculated, in a supercell of 60 atoms whose images lie 11.2 Å apart. There, at one mean-value k-point, away from Γ, VASP relaxed 25 defect structures with PBEsol, and then, with r²SCAN+rVV10, the best at each charge that the defect held. A relaxation stops, often at its first step in the second functional, once it is predicted to gain under 4 meV more in the first or 8 meV in the second, and that gain is counted. One that runs out of steps may have up to 50 meV left. The size correction (after Kumagai and Oba) uses a static permittivity of 13 to 25 by axis. Of three sites it is on the one that is lowest at a charge of +2, by 0.18 and 0.37 eV in PBEsol. Its other charges were started only there, and on another site its levels may differ. Of the six sites that S has, only three were calculated.", "The study in r²SCAN has these doubts. A charge more negative than −2 would be unusual for this defect, and isn't counted. Whether a charge more negative than −2 is stable isn't known, since that turns on an energy that this method can't give. The hybrid ran only on its structures, so a level beside a charge of −3 isn't settled here either.", "As the Fermi level rises through the gap, the defect's charge seems to go from +2 to 0, then −2, then −3. (+2/0) lies 1.67 eV above the valence-band top and 1.33 eV below the conduction-band bottom. It takes more than one electron at once (negative U), and there the charge +1 lies 0.21 eV higher. (0/−2) lies 2.22 eV above the valence-band top and 0.78 eV below the conduction-band bottom. It takes more than one electron at once, but there the charge −1 lies 0.09 eV higher, so near that a negative U isn't shown. (−2/−3) isn't settled, and came out 2.58 eV above the valence-band top and 0.42 eV below the conduction-band bottom.", "Counting from the valence-band top, the study from r²SCAN+rVV10's energies, in HSE06's gap of 2.7 eV, has (+2/0) at 1.43 eV; (0/−2) at 2.12 eV; (−2/−3) at 2.34 eV. That puts (+2/0) 1.29 eV, (0/−2) 0.60 eV and (−2/−3) 0.38 eV below HSE06's conduction-band bottom. Not all of that study's levels are settled.", "At a charge of +2, its nearest In (at first 2.59 Å away) moves about 0.3 Å outwards, and its 2 nearest Bi (at first 2.66 Å away) move about 0.35 Å outwards. At a charge of 0, its nearest In (at first 2.59 Å away) moves about 0.75 Å inwards, and its 2 nearest Bi (at first 2.66 Å away) move by up to 0.3 Å outwards and 0.2 Å inwards. At a charge of −2, one Bi atom nearby moves 1.4 Å towards the site, and then has 2 S at 2.70 to 3.07 Å, 1 In at 2.90 Å and 1 Bi at 3.12 Å. At a charge of −3, with one unpaired electron and 76% of the atoms' spin on one Bi, one Bi atom nearby moves 2.7 Å, into the empty site, and then has 1 In at 2.85 Å, 1 Bi at 2.99 Å and 2 S at 3.47 Å.", "At a charge of −4, DD-RSH-CAM leaves a force of 0.7 eV/Å, net of any in the perfect cell, on an atom of a localised state that misses being stable by 0.15 eV, so that state might gain up to some tenths of an eV by relaxing.", "At a charge of −3 the defect has more electrons than its kind usually holds. The extra electrons may be trapped on the host's atoms beside it, and no run shows whether they would be lower if trapped far away.", "At a charge of −3 it has in effect become Bi on S's site beside a vacancy of Bi. No barrier to that change was calculated, so a plain vacancy may persist, with other levels. Only the nearest neighbours are listed, so longer bonds may be left out."]}, "run_times": {"this_property": ["Our DFT code, r²SCAN DFPT permittivity and Born charges with their ground state (20 atoms, 40 k-points, further k-points of its own for the field's response): 4.7 min on 4 vCPUs (Intel Xeon 6975P-C).", "Our DFT code, RPA@r²SCAN dielectric matrix at one q-point with its ground state (20 atoms, 2 k-points, 1,944 empty bands, 150 eV screening cutoff): 98 s on 16 vCPUs (Intel Xeon).", "Our DFT code, DD-RSH-CAM single point (20 atoms, 20 k-points): 51 s on 32 vCPUs (AMD EPYC).", "Our DFT code, DD-RSH-CAM's screened stand-in single point with band energies (20 atoms, 20 k-points, bands at 5 k-points): 3.0 min on 32 vCPUs (AMD EPYC).", "Our DFT code, r²SCAN single point, 2 runs (20 atoms): 8 s (24 k-points) and 22 s (84 k-points) on 4 vCPUs (AMD EPYC 9R45).", "Our DFT code, r²SCAN single point with band energies, 5 runs (20 atoms): from 17 s (24 k-points, bands at 45 k-points) to 27 s (24 k-points, bands at 57 k-points) on 4 vCPUs, summing to 1.8 min.", "Our DFT code, HSE06 single point with band energies (20 atoms, 20 k-points, bands at 5 k-points): 2.4 min on 32 vCPUs (AMD EPYC).", "Our DFT code, r²SCAN DFPT Γ-point phonons, permittivity and Born charges with their ground state (20 atoms, 40 k-points, further k-points of its own for the field's response): 2.2 min on 16 vCPUs (Intel Xeon).", "pydefect, finite-size charge corrections, 33 runs: 1 to 4 s each on 4 vCPUs (AMD EPYC), summing to 95 s.", "Its runs, timed or not, include those on the perfect crystal, and the semilocal search for the defect's structures."]}}